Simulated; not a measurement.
{"material": "amorphous Si₆₈La₂₆B₆ oxynitride with 45% N", "nominal_atomic_percent": {"B": 2.4, "La": 10.39, "N": 27.01, "O": 33.02, "Si": 27.18}, "how_its_cells_were_made": "The learned potential PET-MAD-S 1.6 cooled 6 melts of about 100 atoms (starting temperature 4000 to 4400 K) at 110 to 120 K/ps, with its pressure corrected to DFT's, to 45% of their starting temperature, and then to 300 K in a few ps. VASP, in r²SCAN+rVV10 without spin, then relaxed each glass's atoms and volume at 0 K. Springs kept the hot anions from pairing. So fast a quench leaves more disorder than a real glass has, and the composition may really crystallise or unmix.", "caution": "Some of these results are doubtful; see the notes after them.", "cell": "Number 1 of 6. One cell's values scatter about the glass's.", "atoms_in_the_cell": {"B": 3, "La": 10, "N": 27, "O": 33, "Si": 27}, "structure": {"method": "A learned potential's quench, last relaxed in r²SCAN+rVV10 by our DFT code.", "cubic_cell_side_angstrom": 11.243, "positions_angstrom": {"B": [[3.44, 1.3, 6.1], [7.58, 5.64, 0.4], [2.65, 8.93, 1.97]], "La": [[10.81, 7.26, 2.3], [5.02, 10.98, 3.89], [1.46, 4.98, 6.97], [7.33, 10.94, 8.59], [10.77, 9.75, 5.34], [2.1, 2.86, 3.87], [2.88, 5.55, 1.5], [11.15, 1.85, 8.94], [6.47, 5.89, 8.38], [4.3, 8.36, 10.52]], "N": [[6.4, 8.34, 7.75], [3.94, 4.79, 7.77], [6.2, 3.07, 7.86], [3.6, 2.62, 6.12], [0.89, 5.13, 3.12], [0.76, 6.2, 11.22], [5.59, 2.22, 1.76], [10.09, 0.41, 3.55], [7.74, 7.22, 5.38], [10.75, 3.7, 10.49], [10.43, 3.03, 2.0], [1.93, 8.07, 1.24], [1.84, 8.69, 9.76], [11.15, 5.66, 8.54], [8.41, 4.49, 0.91], [3.16, 0.07, 5.7], [7.36, 6.42, 1.62], [6.58, 1.6, 10.23], [6.49, 8.76, 0.4], [10.48, 3.05, 4.38], [10.93, 10.66, 9.39], [8.65, 6.96, 7.97], [6.6, 4.27, 3.31], [4.2, 0.83, 0.25], [0.16, 3.02, 6.94], [9.91, 5.24, 6.13], [9.27, 5.41, 3.46]], "O": [[2.21, 0.18, 9.62], [8.78, 9.63, 1.96], [10.76, 8.58, 0.01], [8.54, 2.91, 6.17], [4.71, 3.76, 10.13], [5.84, 10.86, 6.85], [3.34, 1.21, 2.92], [8.75, 9.52, 6.77], [5.51, 8.89, 5.28], [10.3, 7.54, 4.7], [5.61, 4.49, 5.76], [1.36, 10.27, 7.45], [8.55, 4.38, 8.31], [1.94, 4.3, 9.51], [2.85, 3.18, 1.41], [4.77, 10.39, 9.53], [1.71, 9.01, 5.31], [8.7, 1.69, 8.4], [4.7, 7.1, 1.43], [3.49, 9.64, 2.57], [8.6, 10.14, 10.68], [5.98, 1.7, 4.36], [11.15, 9.4, 2.94], [3.83, 4.47, 3.71], [3.75, 9.08, 7.15], [3.72, 6.11, 10.2], [4.19, 1.63, 8.86], [5.34, 6.51, 4.22], [7.01, 5.83, 10.48], [6.88, 0.02, 1.2], [10.6, 11.08, 0.85], [6.47, 8.47, 3.07], [8.12, 2.17, 2.88]], "Si": [[10.26, 10.11, 10.8], [5.49, 2.51, 9.36], [6.2, 7.67, 1.63], [6.56, 2.54, 3.13], [2.53, 9.87, 6.36], [10.16, 10.53, 2.33], [9.7, 1.99, 3.24], [0.45, 5.06, 10.02], [6.35, 7.72, 4.51], [5.95, 1.15, 0.46], [7.97, 8.11, 7.0], [1.04, 7.87, 10.98], [9.24, 6.35, 4.98], [10.69, 4.31, 3.23], [10.09, 3.47, 5.97], [7.64, 9.88, 0.78], [7.88, 5.07, 2.51], [3.57, 4.72, 9.41], [4.78, 3.62, 6.85], [1.27, 10.12, 9.11], [3.81, 0.41, 9.88], [9.63, 5.64, 7.83], [5.35, 9.33, 6.88], [7.96, 2.95, 7.7], [9.82, 3.68, 0.58], [5.3, 4.9, 4.22], [3.87, 1.93, 1.54]]}}, "density": {"method": "The volume that VASP's r²SCAN+rVV10 gave after the learned potential's quench.", "known_error": "It was 4% from the measured density (root mean square) in 45 oxide glasses and dense films.", "g_per_cm3": 3.61}, "thermal_conductivity": {"method": "Calculated by the harmonic theory of Allen and Feldman, in r²SCAN+rVV10 without spin, by our plane-wave PAW DFT code. That relaxed the cell's atoms again at its volume, to 0.003 eV/Å, and found its force constants by perturbation theory, at 500 eV and Γ. They were interpolated to 4×4×4 wavevectors, with the long-ranged forces of the Born charges. A mode's diffusivity sums its couplings to the others by the heat flux, and we gave that sum's delta function a Gaussian's standard deviation of 1.5 meV, which is four spacings of the lower half of the modes. The modes have Bose–Einstein statistics, and the structure is frozen at every temperature. Anharmonicity, the long free paths of sound waves, any electrons' heat and a film's interfaces are left out.", "known_error": "It usually reads low, and it failed its check on films. For about 55 bulk oxide glasses at room temperature, it gave a median 0.8 of the measured value, and 0.65 to 1.1 for eight in ten. About a quarter of those were measured as diffusivities, which we multiplied by our own heat capacities. For 19 oxide and nitride films the median was 0.8 too, but that range was 0.5 to 1.6, and it predicted the changes between one laboratory's films no better than assuming none. In–Zn and In–Ga–Zn oxides read 0.45 to 0.75, and no oxide of Hf or Zr could be checked. Other temperatures are nearly unchecked, and the cold values can be much lower still, as Si₃N₄'s was at 100 K.", "at_300_k_w_per_m_k": 0.673, "along_x_y_and_z_at_300_k_w_per_m_k": [0.676, 0.679, 0.664], "by_temperature_w_per_m_k": {"100 K": 0.331, "150 K": 0.458, "200 K": 0.552, "250 K": 0.621, "300 K": 0.673, "400 K": 0.744, "500 K": 0.788, "600 K": 0.816}}, "dielectric_response": {"method": "Perturbation theory in r²SCAN+rVV10 by our DFT code, on a shifted 2×2×2 mesh, with the ions' part from the harmonic modes at Γ. One soft mode can dominate that part in a cell.", "known_error": "These weren't themselves checked against measurements. In 356 oxide cells both constants were a median 2% above those of a method in VASP, whose static constant erred by about 25% against measured oxides. That one was 1.6 to 1.8 times too high for five of nine films with much La or Zr, and only 0.4 to 0.6 of the four highest measured constants, those of Nb₂O₅, SrTa₂O₆, LaLuO₃ and a bismuth borate.", "electronic_dielectric_constant": 3.41, "static_dielectric_constant": 11.8, "mean_born_charges_e": {"B": 1.83, "La": 3.95, "N": -2.35, "O": -2.01, "Si": 3.15}}, "notes_on_the_results": {"caution": ["In this cell, as last relaxed in r²SCAN+rVV10 by our DFT code, boron has only two neighbours within 2 Å at 2 of 3 sites. The learned potential's fast quench often leaves such atoms, which a real glass needn't have. In r²SCAN+rVV10, cells with them typically have a harmonic mode at 1,800 to 2,100 cm⁻¹, which cells without them lack."]}, "run_times": ["r²SCAN+rVV10 relaxation, perturbation theory with a field and Allen–Feldman sums in our DFT code (100 atoms): 482 s on 16 vCPUs (AMD EPYC)."]}